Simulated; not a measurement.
{"step": "AlH3Br* → AlH2Br* + H*", "face": "Al₃Ti(110)", "about": "Part of a network of reactions for the thermal atomic layer deposition of Al3Ti on itself. The slab was cut from the crystal at rev-vdW-DF2's lattice (a = 3.833, c = 8.610 Å), and is 8.1 Å thick, with its lowest 57% of atoms held and Al outermost. In rev-vdW-DF2 it had the lowest surface energy of 23 endings of 9 low-index faces that aren't polar, each in its smallest cell, at chemical potentials midway between those of the film's equilibria with its two neighbouring solids. In rev-vdW-DF2's tests of this slab with Cl, CO and an adatom, a finer k-mesh than the energies' moved an energy of adsorption by up to 0.03 eV (1.9%), a wider cell (where the site was the same) by 0.007 eV (0.5%), and more held layers by 0.07 eV (4.5%), where the percentages are of those energies' mean size.", "method": "Plane-wave PAW DFT in our DFT code. rev-vdW-DF2 made the structures and vibrations, from starts that learned potentials proposed, and r²SCAN+rVV10, optB88-vdW and RPBE are single points on those structures. optB88-vdW is close kin to rev-vdW-DF2, so their agreement shows little, and RPBE has no dispersion, so it binds large fragments too weakly. A star marks what is adsorbed. Each fragment is alone in its cell on a clean face, where a film that grows is crowded and rough. Energies are electronic, with no zero-point energy unless they say so. The slab is Al66Ti18, with its lowest 48 atoms held, in a cell of 1.40 nm² by 25 Å, with a dipole correction. Its k-mesh is 2×2 shifted for structures and 3×3 shifted for energies, which are extrapolated from a Gaussian smearing of 0.2 eV. Each energy had a search for lower electronic states. rev-vdW-DF2's also tested for a magnet, and the other methods have spin only where it found one. Wavenumbers are with the slab held still, so by the reduced mass the stretch of a bond to one of its atoms is too low, by up to about half where that atom is much the lighter. Reactants and products are each at their lowest found, and apart, from runs that aren't among those timed here. Atoms count as bonded within 1.22 times the sum of their covalent radii plus 0.1 Å, and hollows of different stacking aren't told apart.", "search": "The learned potential PET-MAD began 18 scans and 40 guesses with the bonds half made, and refined the lowest, which it also tried at 24 other places. Another learned potential climbed from 32 copies of the lowest tops. DFT tried 4 of the lowest paths, and a lower one may exist. Moves between sites and conformers are taken to be faster than the step. One calculator jumped between all these structures, which is the likely cause of any warning on its trajectory's energy.", "known_errors": ["Against 15 barriers of small molecules on Ru, Rh, Ir and NiAl, derived from measurements (three are those of functionals that match molecular beams, one of them RPBE), the mean absolute error was 0.41 eV (46% of the mean size) in rev-vdW-DF2, 0.50 (55%) in r²SCAN+rVV10, 0.35 (39%) in optB88-vdW and 0.16 (18%) in RPBE. On average rev-vdW-DF2 put the 7 from the gas 0.56 eV (77%) too low, the 5 splittings on the surface 0.29 eV (31%) too low and the 3 recombinations 0.28 eV (22%) too high. In rev-vdW-DF2, 29 differences between them of over 0.2 eV (0.87 on average) were 58% off, and 86% had the right sign. So rev-vdW-DF2 missed our pass mark (0.2 eV and 25%, with differences under 50% off and 85% right in sign). RPBE met it. Trends between faces are barely tested. No measured case had a halogen, a precursor or a large ligand, or was on Mo or a silicide.", "In all 26 whole reactions that were checked against tabulated enthalpies (of metal halides, carbonyls and RuO₄), all four methods put the way from the gaseous precursor to the film too far uphill, by a mean 1.6 to 1.9 eV a molecule (47% to 57% of the mean size). Their spread doesn't show this error, and how it's shared among the steps is unknown.", "A random 162 steps were searched again on PET-MAD alone, about three times as hard and from another seed. In rev-vdW-DF2 its top was over 0.1 eV lower (about 14% of a typical barrier) in 24, and that much higher in 11. Only 10 of the lower ones were converged saddles that lead to the products, and those were at most 0.5 eV lower.", "As a test of the program alone, VASP made r²SCAN+rVV10 single points on the same structures for 1099 steps of smaller fragments without spin. Its barriers differed from our DFT code's by a mean 0.004 eV (0.6% of their mean size), and by at most 0.03."], "outcome": "The top is a saddle that was converged on DFT's forces, with a negative curvature along its mode. DFT relaxations from its two sides gave the structures before and after it. Those could stop at 0.05 eV/Å, so either may be a shelf and no true minimum.", "top_above_the_reactants_eV": {"rev-vdW-DF2": 0.1, "r²SCAN+rVV10": 0.13, "optB88-vdW": 0.11, "RPBE": 0.14, "range": "0.04 eV, 33% of their mean size (0.03 eV without RPBE)"}, "reaction_energy_eV": {"rev-vdW-DF2": -0.1, "r²SCAN+rVV10": -0.11, "optB88-vdW": -0.1, "RPBE": -0.12, "range": "0.02 eV, 19% of their mean size (0.01 eV without RPBE)", "signs": "agree"}, "rates": {"about": "By transition-state theory, at kT/h over the highest in free energy of the top and the two sides, with no tunnelling, diffusion or count of equivalent paths. Where two fragments meet, a constant is per site, and is to be multiplied by both coverages. The adsorbate's atoms vibrate harmonically on a rigid slab, with imaginary modes and those under 50 cm⁻¹ raised to that, which understates the entropy of what is loosely bound.", "°C": [200, 300, 400], "forward": {"rev-vdW-DF2_zero_point_change_to_the_top_eV": -0.05, "rev-vdW-DF2_prefactor_over_the_top_at_300_°C_per_s": "1.4e+13", "log10_rate_constant_per_s": {"rev-vdW-DF2": [12.6, 12.7, 12.9], "r²SCAN+rVV10": [12.2, 12.4, 12.6], "optB88-vdW": [12.5, 12.7, 12.8], "RPBE": [12.1, 12.3, 12.5], "range": [0.5, 0.4, 0.4], "range_without_RPBE": [0.4, 0.3, 0.3]}}, "backward": {"rev-vdW-DF2_zero_point_change_to_the_top_eV": -0.07, "rev-vdW-DF2_prefactor_over_the_top_at_300_°C_per_s": "1.7e+13", "log10_rate_constant_per_s": {"rev-vdW-DF2": [11.8, 12.1, 12.3], "r²SCAN+rVV10": [11.2, 11.7, 12.0], "optB88-vdW": [11.6, 12.0, 12.2], "RPBE": [11.0, 11.5, 11.8], "range": [0.8, 0.6, 0.5], "range_without_RPBE": [0.6, 0.4, 0.3]}}}, "in_rev-vdW-DF2": {"apart": {"AlH3Br*": "Al to 2 Al and 1 Ti; H to 1 Al (×2); H to 1 Al and 1 Ti", "AlH2Br*": "Al to 4 Al and 1 Ti; H to 1 Al (×2)", "H*": "H to 2 Al and 1 Ti"}, "along_the_path": {"before": {"eV_against_the_top_on_the_structures_mesh": -0.01, "parting_Al1–H5_Å": 1.89, "bonded": "Al to 3 Al and 1 Ti; Br to 1 Al; H to 1 Al; H to 1 Al and 1 Ti"}, "top": {"eV_against_the_top_on_the_structures_mesh": 0.0, "parting_Al1–H5_Å": 2.17, "bonded": "Al to 3 Al and 1 Ti; Br to 1 Al; H to 1 Al; H to 1 Al and 1 Ti"}, "after": {"eV_against_the_top_on_the_structures_mesh": 0.0, "parting_Al1–H5_Å": 2.38, "bonded": "Al to 3 Al and 1 Ti; Br to 1 Al; H to 1 Al; H to 2 Al and 1 Ti"}}, "at_the_top": {"bonds_to_the_slab_Å": {"Al1–Al(s)": [2.6, 3.01, 3.06], "Al1–Ti(s)": [2.76], "Br2–Al(s)": [2.58], "H4–Al(s)": [1.74], "H5–Ti(s)": [1.86], "H5–Al(s)": [1.95]}, "own_bonds_Å": {"Al1–Br2": 2.52, "Al1–H3": 1.6, "Al1–H4": 1.78}, "bader_charge_e": -1.72, "bader_charges_e": {"Al1": 1.51, "Br2": -0.8, "H3": -0.7, "H4": -0.88, "H5": -0.86}, "work_function_eV": {"clean": 4.3, "with_it": 4.57}, "d_band_centre_of_the_bonded_atoms_when_clean_eV": 1.23, "largest_move_of_a_slab_atom_Å": 0.13, "wavenumbers_cm-1": "161i 48 61 106 190 235 245 423 493 584 599 1151 1303 1323 1801", "structure_Å": "Al1 0.00 0.00 1.48; Br2 1.89 1.25 2.57; H3 -0.53 -1.02 2.60; H4 -1.01 1.45 1.72; H5 1.64 -0.60 0.19; Ti(s) 0.47 -0.30 -1.22; Al(s) 1.84 1.93 0.08; Al(s) -0.95 -2.49 -0.03; Al(s) -0.98 1.95 0.06; Al(s) 1.79 -2.53 -0.04"}}, "run_times": ["a search for a fragment's poses with the learned potential PET-MAD (89 atoms): 292 s on 16 vCPUs (Intel Xeon).", "a search for a step's saddles with the learned potential PET-MAD (89 atoms): 778 s on 16 vCPUs (AMD EPYC).", "rev-vdW-DF2 search for a saddle and its ends in our DFT code, with the learned potential PET-MAD choosing the steps, 2 runs (89 atoms): 186 to 659 s each on 16 vCPUs (AMD EPYC).", "rev-vdW-DF2 relaxation of a slab in our DFT code (84 atoms): 22 s on 16 vCPUs (AMD EPYC).", "rev-vdW-DF2 single point on a slab in our DFT code, with a search for lower electronic states, 3 runs (84 to 89 atoms): 16 to 228 s each on 16 vCPUs (AMD EPYC).", "r²SCAN+rVV10 single point on a slab in our DFT code, with a search for lower electronic states, 2 runs (84 to 89 atoms): 87 to 273 s each on 16 vCPUs (AMD EPYC, Intel Xeon).", "optB88-vdW single point on a slab in our DFT code, with a search for lower electronic states, 2 runs (84 to 89 atoms): 23 to 29 s each on 16 vCPUs (AMD EPYC).", "RPBE single point on a slab in our DFT code, with a search for lower electronic states, 2 runs (84 to 89 atoms): 21 to 75 s each on 16 vCPUs (AMD EPYC, Intel Xeon).", "searches for saddles and their ends with a learned potential, and not DFT (89 atoms): 6 s on one shared H100.", "rev-vdW-DF2 force constants of an adsorbate by finite differences in our DFT code (89 atoms): 258 s on 16 vCPUs (AMD EPYC)."]}